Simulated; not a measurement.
{"formula": "Rh2Se3", "space_group": "Pbcn", "property": "Seebeck coefficient against doping and temperature", "of": {"carriers": "electrons"}, "method": {"name": "Boltzmann equation at a constant relaxation time, on HSE06's bands with spin–orbit coupling, as our own script fitted them to its levels and r²SCAN's", "program": "The DFT code and BoltzTraP2 26.3.1", "known_error": "In our tests on five undoped semimetals at 300 K, it had the wrong sign in two, and missed the measured coefficients by 8 to 79 μV/K, while it gave another, Fe₂VAl, a false gap of about 1 eV. In later tests with the DFT code on ScAs and WSi₂, whose bands overlap by over 1 eV, it had the right signs, and missed their small coefficients by up to 7 μV/K. In our tests on 16 doped crystals with gaps under 1 eV in r²SCAN, it missed 66 measured coefficients by 20 μV/K in the median, and nine in ten by under 70."}, "notes": ["BoltzTraP2 interpolated the bands from 157 k-points that symmetry leaves distinct, and misses further points near the edges by about 3 meV.", "The undoped values hang on the gap, and the coefficient above all on the assumption that electrons and holes have the same relaxation time.", "Each mass is that of one parabolic band with as many electrons and the same conductivity or Seebeck coefficient. Those are of the electrons alone, and count the undoped crystal's own among them.", "The values without an axis are for grains of all orientations side by side.", "While one sign of carrier conducts, the coefficient depends on how the relaxation time changes with energy, and not on its length. The second set of values has scattering in proportion to the density of states, which in doped crystals missed measurements by more, nearly always falling short, and sometimes had the wrong sign.", "Doping only moves the Fermi level in the static crystal's bands, which is crude at 10²¹ per cm³. Phonon drag and polarons are left out, and whether the crystal can be so doped or so heated isn't calculated."], "caution": "Some of these results are doubtful; see the notes after them.", "structure": {"cell": {"a": 8.958, "b": 6.328, "c": 6.468}, "sites": [["Rh", "8d", 0.1065, 0.248, 0.0337], ["Se", "4c", 0, 0.5472, 0.25], ["Se", "8d", 0.1515, 0.1096, 0.3949]], "relaxed_in": "r²SCAN", "starting_structure": "a calculated one from the Materials Project"}, "values": {"net_doping_per_cm3": [1e+18, 1e+19, 1e+20, 1e+21], "seebeck_coefficient_microvolt_per_K": {"300 K": [-240, -293, -137, -83], "600 K": [75, -65, -246, -141], "900 K": [53, 22, -207, -182]}, "seebeck_coefficient_with_scattering_by_density_of_states_microvolt_per_K": {"300 K": [31, -225, -79, -16], "600 K": [207, 176, -99, -44], "900 K": [146, 148, 82, -70]}, "seebeck_coefficient_by_axis_microvolt_per_K": {"a": {"300 K": [-272, -294, -127, -60], "600 K": [56, -78, -215, -111], "900 K": [81, 52, -170, -158]}, "b": {"300 K": [-137, -295, -161, -96], "600 K": [115, -23, -283, -158], "900 K": [56, 25, -224, -198]}, "c": {"300 K": [-263, -292, -136, -87], "600 K": [63, -79, -249, -146], "900 K": [33, 2, -220, -182]}}, "conductivity_over_relaxation_time_1e18_per_ohm_m_s": {"300 K": [0.047, 0.3, 2.5, 18], "600 K": [0.67, 0.62, 2.3, 19], "900 K": [2.2, 2.1, 2.7, 18]}, "conductivity_over_relaxation_time_by_axis_1e18_per_ohm_m_s": {"a": {"300 K": [0.048, 0.32, 2.7, 14], "600 K": [0.58, 0.56, 2.1, 13], "900 K": [1.8, 1.8, 2.1, 12]}, "b": {"300 K": [0.029, 0.16, 1.4, 17], "600 K": [0.55, 0.47, 1.6, 17], "900 K": [1.9, 1.8, 2.2, 16]}, "c": {"300 K": [0.063, 0.42, 3.5, 25], "600 K": [0.88, 0.84, 3.1, 26], "900 K": [2.9, 2.8, 3.7, 26]}}, "undoped_seebeck_coefficient_microvolt_per_K": {"300 K": 135, "600 K": 90, "900 K": 56}, "undoped_seebeck_coefficient_with_scattering_by_density_of_states_microvolt_per_K": {"300 K": 319, "600 K": 208, "900 K": 145}, "undoped_seebeck_coefficient_by_axis_microvolt_per_K": {"a": {"300 K": 88, "600 K": 71, "900 K": 84}, "b": {"300 K": 239, "600 K": 128, "900 K": 59}, "c": {"300 K": 108, "600 K": 78, "900 K": 37}}, "undoped_conductivity_over_relaxation_time_1e18_per_ohm_m_s": {"300 K": 0.042, "600 K": 0.68, "900 K": 2.2}, "undoped_conductivity_over_relaxation_time_by_axis_1e18_per_ohm_m_s": {"a": {"300 K": 0.041, "600 K": 0.58, "900 K": 1.8}, "b": {"300 K": 0.032, "600 K": 0.56, "900 K": 1.9}, "c": {"300 K": 0.054, "600 K": 0.9, "900 K": 2.9}}, "undoped_carriers_of_each_sign_per_cm3": {"300 K": 4.4e+17, "600 K": 8.1e+18, "900 K": 3.2e+19}, "fermi_level_above_the_conduction_band_bottom_eV": {"300 K": [-0.09, -0.03, 0.05, 0.21], "600 K": [-0.13, -0.1, 0.01, 0.18], "900 K": [-0.16, -0.15, -0.06, 0.15]}, "conductivity_mass_in_electron_masses": {"300 K": [0.92, 0.94, 1.1, 1.5], "600 K": [1.2, 1.2, 1.3, 1.5], "900 K": [1.4, 1.4, 1.4, 1.6]}, "seebeck_mass_in_electron_masses": {"300 K": [0.98, 1.0, 1.2, 2.9], "600 K": [1.5, 1.5, 1.7, 2.8], "900 K": [2.2, 2.2, 2.2, 2.8]}, "highest_power_factor_over_relaxation_time_1e10_W_per_m_K2_s": {"300 K": 13, "600 K": 37, "900 K": 60}, "doping_at_that_power_factor_per_cm3": {"300 K": 1e+21, "600 K": 1e+21, "900 K": 1e+21}, "seebeck_coefficient_at_that_power_factor_microvolt_per_K": {"300 K": -83, "600 K": -141, "900 K": -182}, "with_a_coefficient_of_at_least_100_microvolt_per_K": {"highest_power_factor_over_relaxation_time_1e10_W_per_m_K2_s": {"300 K": 5.2}, "doping_at_that_power_factor_per_cm3": {"300 K": 2e+20}, "seebeck_coefficient_at_that_power_factor_microvolt_per_K": {"300 K": -101}}, "gap_of_these_bands_eV": 0.2}, "ground_state": {"method": "r²SCAN", "program": "dft", "energy_above_hull_meV_per_atom": 0, "magnetic_order": "none"}, "notes_on_the_results": {"notes": ["The bands are r²SCAN's, corrected by a fit to HSE06's own levels at 62 k-points. Near the edges the fit misses a point that is left out of it by about 30 meV, on average.", "The bands have a gap of 0.20 eV, against an overlap of 0.09 eV in r²SCAN with spin–orbit coupling. HSE06 was made self-consistent on a thin k-mesh, which can widen a narrow gap by about 0.05 eV.", "Within 0.3 eV of their bottom, the conduction bands have minima at a point near k = (0, 0.07, 0) (one valley) and at the zone-boundary point k = (0.5, 0, 0) (one valley, 0.17 eV higher). Here k is in the reciprocal axes of the conventional cell. Near the valence band's top the fit misses one of HSE06's own levels by 42 meV. Near the conduction band's bottom the fit misses one of HSE06's own levels by 31 meV, so a valley there may be only the fit's, and the electrons' masses and coefficients may be well off. Valleys with a barrier of under 15 meV between them count as one.", "If the real crystal has a gap, even HSE06 may leave it too narrow or closed, since the structure was relaxed without one, which can move the bonds that set it.", "The undoped crystal's own electrons and holes change the coefficient by 10 μV/K or more up to 10¹⁸ per cm³ at 300 K, up to 10²⁰ at 600 K and up to 10²⁰ at 900 K, and the second set's often at heavier doping and lower temperature too. Those values, of which some even have their sign reversed, hang on the gap, and on giving electrons and holes the same relaxation time.", "The highest power factor is sought among the dopings of 10¹⁷ to 10²¹ per cm³ that give the coefficient the carriers' own sign, and leave the Fermi level within 0.5 eV of the gap. At 300, 600 and 900 K it is still rising at one of those limits. At 300 K its coefficient is under 100 μV/K in size, so the carriers' own conduction of heat would leave a poor thermoelectric.", "The remaining notes are on the crystal's structure and ground state.", "The ground state's bands, in r²SCAN, touch or overlap only slightly, and that functional can close a real gap."]}, "run_times": {"this_property": ["r²SCAN+SOC single point with band energies, 12 runs (20 atoms, 150 k-points): from 57 s (bands at 8 k-points) to 3.6 min (bands at 47 k-points) on 16 vCPUs, summing to 28 min.", "Gaussian-process model of a hybrid's correction to the bands, 5 runs: 2 to 3 s each on 4 vCPUs (AMD EPYC), summing to 12 s.", "HSE06+SOC single point with band energies, 9 runs (20 atoms, 18 k-points, bands at 6 k-points, light settings): 3.5 to 8.9 min each on 16 vCPUs (Intel Xeon), summing to 62 min.", "BoltzTraP2, band interpolation and Boltzmann transport (20 atoms, 12 bands, 157 irreducible k-points): 9 s on 4 vCPUs (AMD EPYC).", "BoltzTraP2, band interpolation and search for valleys (20 atoms, 12 bands, 157 irreducible k-points): 7 s on 4 vCPUs (AMD EPYC).", "Together these used 24 vCPU-hours."]}}